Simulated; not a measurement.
{"formula": "ZrPdSn", "space_group": "Pnma", "property": "relaxed structure and formation energy", "method": {"name": "r²SCAN", "program": "dft", "known_error": "On alloys and other crystals with few anions or none in our tests, it missed measured formation enthalpies by 0.05 eV per atom and volumes by 1.5% on average. Its competing phases and elements may have used any of our builds. Put on one zero, their energies agreed within 0.13 meV per atom in nine of ten, but about one magnetic run in fifty ended in another state."}, "notes": ["A learned potential took the relaxation's first steps, and DFT finished it. No distortion of lower symmetry was looked for, except any that an order of spins or orbitals brings, so the crystal may be unstable against one.", "The values with spin–orbit coupling rest on a further run, with no atom moved. All the others leave it out.", "The hull is built from a list of measured and predicted phases of these elements, in the same method. Most of those were relaxed by a learned potential and then loosely by DFT, which in a few left the potential's cell as it was.", "In our tests the cohesive energies of 22 transition metals missed by 0.4 eV per atom on average, and a compound carries its elements' errors in proportion.", "The states at the Fermi level are averaged over about 0.1 eV.", "The formation energy is relative to ω-Zr (lower in r²SCAN than its usual form), fcc Pd (ferromagnetic in r²SCAN, unlike the real metal; the moments lower that metal by about 10 meV per Pd atom) and grey Sn.", "r²SCAN puts grey tin, the reference for Sn, about 0.1 eV per atom too far below white tin, the metal (against the real difference in Mehl et al., arXiv:2010.07168). So a metal's formation energy can be about 0.1 eV too high for each Sn atom, as our fit to measured intermetallics also finds, with a wide scatter. That changes its energy above the hull only where elemental Sn is a competing phase."], "caution": "Some of these results are doubtful; see the notes after them.", "structure": {"cell": {"a": 6.993, "b": 4.255, "c": 7.987}, "sites": [["Zr", "4c", -0.0248, 0.25, 0.1997], ["Pd", "4c", 0.3632, 0.25, 0.9363], ["Sn", "4c", 0.2513, 0.25, 0.6137]], "relaxed_in": "r²SCAN", "before_relaxation": {"source": "a guess, made by putting other elements into another crystal's structure, and relaxing or resizing it with learned potentials", "space_group": "Pnma", "cell": {"a": 6.556, "b": 4.546, "c": 7.875}, "sites": [["Zr", "4c", 0.0045, 0.25, 0.226], ["Pd", "4c", 0.3037, 0.25, 0.9164], ["Sn", "4c", 0.2272, 0.25, 0.5862]]}}, "values": {"formation_energy_eV_per_atom": -0.724, "energy_above_hull_meV_per_atom": 139, "cohesive_energy_eV_per_atom": 5.07, "band_gap_eV": 0.0, "states_at_fermi_level_per_eV_per_atom": 0.12, "unenhanced_sommerfeld_coefficient_mJ_per_K2_per_mol_of_atoms": 0.29, "density_g_per_cm3": 8.84, "volume_Å3_per_atom": 19.81, "magnetic_order": "none", "formation_energy_with_spin_orbit_eV_per_atom": -0.723, "band_gap_with_spin_orbit_eV": 0.0, "states_at_fermi_level_with_spin_orbit_per_eV_per_atom": 0.12, "dimensions_of_bonding": 3, "is_polar": false, "nearest_neighbours_Å": {"Pd–Sn": 2.68, "Zr–Sn": 2.94}, "neighbours": {"Zr": "5 Sn (2 at 2.94, 1 at 2.95 and 2 at 3.04 Å), 6 Pd at 3.01 to 3.43 Å and 2 Zr at 3.59 Å", "Pd": "4 Sn (2 at 2.68, 1 at 2.69 and 1 at 2.74 Å), 6 Zr at 3.01 to 3.43 Å and 2 Pd at 3.04 Å", "Sn": "4 Pd (2 at 2.68, 1 at 2.69 and 1 at 2.74 Å) and 5 Zr (2 at 2.94, 1 at 2.95 and 2 at 3.04 Å)"}, "lowest_mixture_of_other_formulas": [{"formula": "Pd2ZrSn", "space_group": "Fm-3m", "share_of_atoms": 0.667, "formation_energy_eV_per_atom": -0.75, "structure_is_from": "the Materials Project"}, {"formula": "Zr5Sn4", "space_group": "P6_3/mcm", "share_of_atoms": 0.25, "formation_energy_eV_per_atom": -0.65, "structure_is_from": "the Materials Project"}, {"formula": "ZrSn2", "space_group": "Fddd", "share_of_atoms": 0.083, "formation_energy_eV_per_atom": -0.434, "structure_is_from": "the Materials Project"}], "energy_above_that_mixture_meV_per_atom": -25}, "measured": ["Measured on ZrPdSn (AgAsMg type, F-43m): density 8.32 g/cm³ (powder, X-ray density).", "Measured on ZrSnPd (F-43m): volume 21.05 Å³/atom (diffraction)."], "notes_on_the_results": {"notes": ["The crystal's relaxation moved far from the starting structure.", "The crystal lies 139 meV per atom above another structure of this formula, one from the Materials Project in space group F-43m. That structure has a formation energy of −0.863 eV per atom and 21.4 Å³ per atom, and is listed with 3 atoms in its primitive cell. On its own mesh of k-points, that structure's gap is 0.6 eV in r²SCAN (a full calculation, which looks between those k-points, may find it up to 1 eV narrower, or closed).", "No lower state came from starting with parallel or opposed spins.", "It has no gap, as the valence and conduction bands overlap, by at least 0.31 eV.", "With spin–orbit coupling it has no gap, as the valence and conduction bands overlap by at least 0.29 eV. Without it there is none, as they overlap by at least 0.31 eV. The two overlaps come from different k-points, so a change in them needn't all be the coupling's."]}, "run_times": {"relaxation_and_ground_state": ["The learned potential PET-MAD, first guess at the structure, which DFT may not use (12 atoms): 15 s on 4 vCPUs (AMD EPYC).", "r²SCAN single point, 14 runs (12 atoms): from 7 s (144 k-points, light settings) to 65 s (144 k-points, spin-polarised, light settings) on 4 vCPUs (AMD EPYC), summing to 5.2 min.", "r²SCAN single point, 23 runs: from 9 s (12 atoms, 144 k-points, spin-polarised, light settings) to 2.7 min (24 atoms, 72 k-points, spin-polarised, light settings) on 16 vCPUs, summing to 16 min.", "r²SCAN relaxation, 3 runs: from 16 s (12 atoms, 160 k-points, 11 steps) to 1.9 min (24 atoms, 200 k-points, spin-polarised, 5 steps) on 16 vCPUs (AMD EPYC), summing to 2.6 min.", "r²SCAN single point with band energies, 2 runs (12 atoms, 200 k-points): 17 s (bands at 176 k-points) and 21 s (bands at 527 k-points) on 16 vCPUs (AMD EPYC).", "r²SCAN single point with band energies, 2 runs (12 atoms, 200 k-points): 10 s (bands at 14 k-points) and 13 s (bands at 27 k-points) on 4 vCPUs (AMD EPYC).", "r²SCAN single point with density of states (12 atoms, 108 k-points, 864-point k-mesh for the density of states): 13 s on 16 vCPUs (AMD EPYC).", "r²SCAN+SOC single point with density of states (12 atoms, 108 k-points, 864-point k-mesh for the density of states): 32 s on 16 vCPUs (AMD EPYC).", "r²SCAN+SOC single point with band energies (12 atoms, 108 k-points, bands at 14 k-points): 17 s on 16 vCPUs (AMD EPYC).", "Together these used 5.8 vCPU-hours."]}}